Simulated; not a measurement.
{"formula": "Au4Si", "space_group": "C222_1", "property": "relaxed structure and formation energy", "method": {"name": "r²SCAN", "program": "dft", "known_error": "On alloys and other crystals with few anions or none in our tests, it missed measured formation enthalpies by 0.05 eV per atom and volumes by 1.5% on average. Its competing phases and elements may have used any of our builds. Put on one zero, their energies agreed within 0.13 meV per atom in nine of ten, but about one magnetic run in fifty ended in another state."}, "notes": ["A learned potential took the relaxation's first steps, and DFT finished it. No distortion of lower symmetry was looked for, except any that an order of spins or orbitals brings, so the crystal may be unstable against one.", "The values with spin–orbit coupling rest on a further run, with no atom moved. All the others leave it out.", "The hull is built from a list of measured and predicted phases of these elements, in the same method. Most of those were relaxed by a learned potential and then loosely by DFT, which in a few left the potential's cell as it was.", "In our tests the cohesive energies of 22 transition metals missed by 0.4 eV per atom on average, and a compound carries its elements' errors in proportion.", "The states at the Fermi level are averaged over about 0.1 eV.", "A label such as Au1 counts that element's sites, in the structure's order.", "The formation energy is relative to fcc Au and diamond Si."], "values": {"formation_energy_eV_per_atom": -0.02, "energy_above_hull_meV_per_atom": 0, "cohesive_energy_eV_per_atom": 3.69, "band_gap_eV": 0.0, "states_at_fermi_level_per_eV_per_atom": 0.1, "unenhanced_sommerfeld_coefficient_mJ_per_K2_per_mol_of_atoms": 0.23, "density_g_per_cm3": 14.77, "volume_Å3_per_atom": 18.34, "magnetic_order": "none", "formation_energy_with_spin_orbit_eV_per_atom": -0.023, "band_gap_with_spin_orbit_eV": 0.0, "states_at_fermi_level_with_spin_orbit_per_eV_per_atom": 0.1, "dimensions_of_bonding": 3, "is_polar": false, "nearest_neighbours_Å": {"Au–Si": 2.47}, "neighbours": {"Au1": "2 Si at 2.50 and 2.59 Å and 9 Au at 2.82 to 3.32 Å", "Au2": "2 Si at 2.47 and 2.60 Å and 6 Au at 2.80 to 2.95 Å", "Si": "8 Au at 2.47 to 2.60 Å"}, "lowest_mixture_of_other_formulas": [{"formula": "Au", "share_of_atoms": 0.6}, {"formula": "AuSi", "space_group": "Cmcm", "share_of_atoms": 0.4, "formation_energy_eV_per_atom": -0.011, "structure_is_from": "OQMD"}], "energy_above_that_mixture_meV_per_atom": -15}, "structure": {"cell": {"a": 5.979, "b": 7.811, "c": 7.854}, "sites": [["Au", "8c", 0.2132, 0.1803, 0.0077], ["Au", "8c", 0.2271, 0.0005, 0.3218], ["Si", "4b", 0, 0.726, 0.25]], "relaxed_in": "r²SCAN", "before_relaxation": {"source": "a calculated one from the Open Quantum Materials Database", "space_group": "C222_1", "cell": {"a": 5.992, "b": 7.912, "c": 7.96}, "sites": [["Au", "8c", 0.2121, 0.1796, 0.0079], ["Au", "8c", 0.2274, 0.0004, 0.3226], ["Si", "4b", 0, 0.7264, 0.25]]}}, "notes_on_the_results": {"notes": ["Another structure of this formula, one from OQMD in space group I-42m, lies 1 meV per atom above the crystal, which counts as a tie, and has nearly the same volume.", "No lower state came from starting with parallel spins.", "Its electrons could fill whole bands, but these overlap the next by at least 1.37 eV."]}, "run_times": {"relaxation_and_ground_state": ["The learned potential PET-MAD, first guess at the structure, which DFT may not use (10 atoms): 9 s on 4 vCPUs (AMD EPYC).", "r²SCAN single point, 5 runs (10 atoms): from 23 s (192 k-points, light settings) to 64 s (500 k-points) on 4 vCPUs (Intel Xeon), summing to 3.4 min.", "r²SCAN relaxation (10 atoms, 192 k-points, 6 steps): 8 s on 16 vCPUs (AMD EPYC).", "r²SCAN single point with band energies (10 atoms, 256 k-points, bands at 200 k-points): 15 s on 16 vCPUs (AMD EPYC).", "r²SCAN single point with density of states (10 atoms, 108 k-points, 864-point k-mesh for the density of states): 22 s on 16 vCPUs (Intel Xeon).", "r²SCAN+SOC single point with density of states (10 atoms, 108 k-points, 864-point k-mesh for the density of states): 73 s on 16 vCPUs (Intel Xeon).", "Together these used 46 vCPU-minutes."]}}